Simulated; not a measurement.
{"material": "amorphous Ti₀.₈Tm₀.₂O₁.₉ on 4H-SiC", "family": "amorphous insulators on GaN and silicon carbide", "design": {"channel": "4H-SiC", "host": "Ti", "guest": "Tm", "share": 0.2, "nitrogen": 0}, "what": "one periodic stack of amorphous Ti₀.₈Tm₀.₂O₁.₉ and 4H-SiC(0001), with two interfaces", "formula": "Ti24Tm6C120H24O69Si120", "method": "Quenched from the melt with the learned potential PET-MAD, and partly relaxed in r²SCAN (our DFT code) with the channel's inner planes held. The barriers use this stack's line-up, HSE06 edges for the channel, and dielectric-dependent PBE0 edges for the vibrating glass. The channel is two mirrored halves, whose backs are capped with hydrogen and face each other across a gap.", "check_against_measurements": {"summary": "Barriers for holes were compared with 18 photoemission values from three groups, mostly of simple oxides on GaN. A change of insulator within one group's values was 0.63 eV off, against 1.03 eV for predicting no change, but among the metal oxides alone it was hardly better than predicting no change. Barriers for electrons failed the same check (1.6 eV off, no better than no change), and oxynitrides, the interface's own dipole and the other properties are unchecked.", "properties": {"barrier for holes": {"bar": "missed, with an error in a change of 0.63 eV, where 0.5 was allowed and predicting no change gives 1.03", "least_change_taken_as_resolved": "0.65 eV"}}, "failed": {"barrier for electrons": "an error in a change of 1.63 eV, against a bar of 0.50 and 1.60 for predicting no change"}}, "known_limit": "Against 12 measured cases on GaN and SiC, ten of this method's conduction edges were within about 0.8 eV, as often high as low. MgO's was about 3 eV too low, and that of an oxide of Al and Ti 1.5 eV too high. So a change in the barrier for electrons between insulators was no better than predicting none. Where our DFT code holds a lanthanide's 4f shell in the core, it uses pslibrary's PAW files with an added f projector. That projector was set by agreement with VASP, so a repeat in VASP isn't wholly independent.", "caveats": ["The learned potential treated Tm as Lu. DFT has Tm with its 4f shell in the core, so the edges leave out any 4f levels.", "By our own rule, a cell is partly crystallised if its cations' strongest Bragg peak is over half a perfect crystal's. Glassy ones have 0.15 to 0.4 of it, and some lie between.", "The hybrid's gaps of these glasses can miss those of real films by about 2 eV either way. Silica's is 9.9 eV against a measured 8.9 (Afanas'ev and Stesmans, 2000), and MgO's barriers on GaN are 2.3 eV for holes and 0.1 for electrons, against a measured 1.2 and 2.8 (Supardan and colleagues, 2019)."], "quench_ps": 13.8, "partly_crystallised": false, "strongest_bragg_peak_of_the_cations": 0.364, "barriers_ev": {"electrons": -0.449, "holes": 2.134}, "r2scan_gap_at_one_k_point_ev": 1.533, "largest_force_left_ev_angstrom": 0.085, "structure_from_learned_potential": {"lattice_angstrom": [[9.228, 5.328, 0.0], [-9.228, 5.328, 0.0], [0.0, 0.0, 42.583]], "sites_fractional": [["Si", 0.0009, 0.5061, 0.6421], ["Si", 0.1666, 0.8357, 0.6424], ["Si", 0.9964, 0.001, 0.6428], ["Si", 0.1659, 0.3331, 0.6415], ["Si", 0.3331, 0.6645, 0.6455], ["Si", 0.3314, 0.1656, 0.6453], ["Si", 0.4989, 0.5026, 0.6453], ["Si", 0.6646, 0.8377, 0.6443], ["Si", 0.4991, 0.0024, 0.6443], ["Si", 0.6659, 0.3344, 0.6443], ["Si", 0.831, 0.669, 0.6429], ["Si", 0.8336, 0.1735, 0.6424], ["C", 0.17, 0.6695, 0.6291], ["C", 0.3326, 0.0017, 0.6289], ["C", 0.1656, 0.1656, 0.6288], ["C", 0.3334, 0.501, 0.629], ["C", 0.4969, 0.8328, 0.6299], ["C", 0.4986, 0.3344, 0.6304], ["C", 0.6649, 0.6699, 0.6293], ["C", 0.8309, 0.0031, 0.629], ["C", 0.6652, 0.1691, 0.6285], ["C", 0.8311, 0.5016, 0.6285], ["C", 0.9984, 0.8346, 0.6283], ["C", 0.0014, 0.3383, 0.6279], ["Si", 0.168, 0.6673, 0.5845], ["Si", 0.3333, 0.0006, 0.5847], ["Si", 0.1668, 0.1661, 0.5844], ["Si", 0.3338, 0.5007, 0.5846], ["Si", 0.4991, 0.8328, 0.5851], ["Si", 0.4997, 0.3334, 0.5853], ["Si", 0.6661, 0.6671, 0.5848], ["Si", 0.8325, 0.0002, 0.5845], ["Si", 0.6661, 0.1671, 0.5845], ["Si", 0.8324, 0.4999, 0.5843], ["Si", 0.9997, 0.8335, 0.5842], ["Si", 0.0002, 0.3343, 0.584], ["C", 0.1667, 0.5, 0.5698], ["C", 0.3333, 0.8333, 0.5698], ["C", 0.1667, 1.0, 0.5698], ["C", 0.3333, 0.3333, 0.5698], ["C", 0.5, 0.6667, 0.5698], ["C", 0.5, 0.1667, 0.5698], ["C", 0.6667, 0.5, 0.5698], ["C", 0.8333, 0.8333, 0.5698], ["C", 0.6667, 1.0, 0.5698], ["C", 0.8333, 0.3333, 0.5698], ["C", 0.0, 0.6667, 0.5698], ["C", 0.0, 0.1667, 0.5698], ["Si", 0.1667, 0.5, 0.5253], ["Si", 0.3333, 0.8333, 0.5253], ["Si", 0.1667, 1.0, 0.5253], ["Si", 0.3333, 0.3333, 0.5253], ["Si", 0.5, 0.6667, 0.5253], ["Si", 0.5, 0.1667, 0.5253], ["Si", 0.6667, 0.5, 0.5253], ["Si", 0.8333, 0.8333, 0.5253], ["Si", 0.6667, 1.0, 0.5253], ["Si", 0.8333, 0.3333, 0.5253], ["Si", 0.0, 0.6667, 0.5253], ["Si", 0.0, 0.1667, 0.5253], ["C", 0.1667, 0.6667, 0.5105], ["C", 0.3333, 0.0, 0.5105], ["C", 0.1667, 0.1667, 0.5105], ["C", 0.3333, 0.5, 0.5105], ["C", 0.5, 0.8333, 0.5105], ["C", 0.5, 0.3333, 0.5105], ["C", 0.6667, 0.6667, 0.5105], ["C", 0.8333, 0.0, 0.5105], ["C", 0.6667, 0.1667, 0.5105], ["C", 0.8333, 0.5, 0.5105], ["C", 0.0, 0.8333, 0.5105], ["C", 0.0, 0.3333, 0.5105], ["Si", 0.1667, 0.6667, 0.4662], ["Si", 0.3333, 0.0, 0.4662], ["Si", 0.1667, 0.1667, 0.4662], ["Si", 0.3333, 0.5, 0.4662], ["Si", 0.5, 0.8333, 0.4662], ["Si", 0.5, 0.3333, 0.4662], ["Si", 0.6667, 0.6667, 0.4662], ["Si", 0.8333, 0.0, 0.4662], ["Si", 0.6667, 0.1667, 0.4662], ["Si", 0.8333, 0.5, 0.4662], ["Si", 0.0, 0.8333, 0.4662], ["Si", 0.0, 0.3333, 0.4662], ["C", 1.0, 0.5, 0.4515], ["C", 0.1667, 0.8333, 0.4515], ["C", 0.0, 0.0, 0.4515], ["C", 0.1667, 0.3333, 0.4515], ["C", 0.3333, 0.6667, 0.4515], ["C", 0.3333, 0.1667, 0.4515], ["C", 0.5, 0.5, 0.4515], ["C", 0.6667, 0.8333, 0.4515], ["C", 0.5, 1.0, 0.4515], ["C", 0.6667, 0.3333, 0.4515], ["C", 0.8333, 0.6667, 0.4515], ["C", 0.8333, 0.1667, 0.4515], ["Si", 1.0, 0.5, 0.407], ["Si", 0.1667, 0.8333, 0.407], ["Si", 0.0, 0.0, 0.407], ["Si", 0.1667, 0.3333, 0.407], ["Si", 0.3333, 0.6667, 0.407], ["Si", 0.3333, 0.1667, 0.407], ["Si", 0.5, 0.5, 0.407], ["Si", 0.6667, 0.8333, 0.407], ["Si", 0.5, 1.0, 0.407], ["Si", 0.6667, 0.3333, 0.407], ["Si", 0.8333, 0.6667, 0.407], ["Si", 0.8333, 0.1667, 0.407], ["C", 0.1667, 0.6667, 0.3922], ["C", 0.3333, 0.0, 0.3922], ["C", 0.1667, 0.1667, 0.3922], ["C", 0.3333, 0.5, 0.3922], ["C", 0.5, 0.8333, 0.3922], ["C", 0.5, 0.3333, 0.3922], ["C", 0.6667, 0.6667, 0.3922], ["C", 0.8333, 0.0, 0.3922], ["C", 0.6667, 0.1667, 0.3922], ["C", 0.8333, 0.5, 0.3922], ["C", 0.0, 0.8333, 0.3922], ["C", 0.0, 0.3333, 0.3922], ["H", 0.1667, 0.6667, 0.3671], ["H", 0.3333, 0.0, 0.3671], ["H", 0.1667, 0.1667, 0.3671], ["H", 0.3333, 0.5, 0.3671], ["H", 0.5, 0.8333, 0.3671], ["H", 0.5, 0.3333, 0.3671], ["H", 0.6667, 0.6667, 0.3671], ["H", 0.8333, 0.0, 0.3671], ["H", 0.6667, 0.1667, 0.3671], ["H", 0.8333, 0.5, 0.3671], ["H", 0.0, 0.8333, 0.3671], ["H", 0.0, 0.3333, 0.3671], ["Si", 0.9937, 0.5, 0.9995], ["Si", 0.1648, 0.8387, 0.9988], ["Si", 0.9946, 0.9984, 0.0004], ["Si", 0.163, 0.3363, 0.0009], ["Si", 0.3334, 0.6689, 0.0002], ["Si", 0.3357, 0.1707, 0.9991], ["Si", 0.4945, 0.5017, 0.9999], ["Si", 0.6654, 0.8373, 0.9996], ["Si", 0.4972, 0.001, 0.9984], ["Si", 0.6644, 0.3383, 0.9995], ["Si", 0.8339, 0.669, 0.9999], ["Si", 0.8335, 0.1664, 0.0003], ["C", 0.164, 0.6689, 0.013], ["C", 0.3317, 0.0026, 0.0145], ["C", 0.165, 0.1676, 0.0132], ["C", 0.3305, 0.5014, 0.0157], ["C", 0.4988, 0.8356, 0.0146], ["C", 0.4987, 0.3368, 0.0148], ["C", 0.6647, 0.6681, 0.0134], ["C", 0.8315, 0.0004, 0.0159], ["C", 0.6656, 0.1698, 0.0132], ["C", 0.8302, 0.5016, 0.0152], ["C", 0.9986, 0.8347, 0.0152], ["C", 0.9973, 0.3356, 0.015], ["Si", 0.1662, 0.6673, 0.0584], ["Si", 0.333, 0.0004, 0.0587], ["Si", 0.1665, 0.1666, 0.0586], ["Si", 0.3331, 0.5003, 0.0595], ["Si", 0.4999, 0.834, 0.0588], ["Si", 0.4999, 0.3338, 0.059], ["Si", 0.6664, 0.6669, 0.0585], ["Si", 0.8329, 0.9998, 0.0594], ["Si", 0.6663, 0.1672, 0.0583], ["Si", 0.8326, 0.5001, 0.0592], ["Si", 0.9999, 0.8335, 0.0592], ["Si", 0.9994, 0.3339, 0.0592], ["C", 0.1667, 0.5, 0.0738], ["C", 0.3333, 0.8333, 0.0738], ["C", 0.1667, 1.0, 0.0738], ["C", 0.3333, 0.3333, 0.0738], ["C", 0.5, 0.6667, 0.0738], ["C", 0.5, 0.1667, 0.0738], ["C", 0.6667, 0.5, 0.0738], ["C", 0.8333, 0.8333, 0.0738], ["C", 0.6667, 1.0, 0.0738], ["C", 0.8333, 0.3333, 0.0738], ["C", 0.0, 0.6667, 0.0738], ["C", 0.0, 0.1667, 0.0738], ["Si", 0.1667, 0.5, 0.1183], ["Si", 0.3333, 0.8333, 0.1183], ["Si", 0.1667, 1.0, 0.1183], ["Si", 0.3333, 0.3333, 0.1183], ["Si", 0.5, 0.6667, 0.1183], ["Si", 0.5, 0.1667, 0.1183], ["Si", 0.6667, 0.5, 0.1183], ["Si", 0.8333, 0.8333, 0.1183], ["Si", 0.6667, 1.0, 0.1183], ["Si", 0.8333, 0.3333, 0.1183], ["Si", 0.0, 0.6667, 0.1183], ["Si", 0.0, 0.1667, 0.1183], ["C", 0.1667, 0.6667, 0.1331], ["C", 0.3333, 0.0, 0.1331], ["C", 0.1667, 0.1667, 0.1331], ["C", 0.3333, 0.5, 0.1331], ["C", 0.5, 0.8333, 0.1331], ["C", 0.5, 0.3333, 0.1331], ["C", 0.6667, 0.6667, 0.1331], ["C", 0.8333, 0.0, 0.1331], ["C", 0.6667, 0.1667, 0.1331], ["C", 0.8333, 0.5, 0.1331], ["C", 0.0, 0.8333, 0.1331], ["C", 0.0, 0.3333, 0.1331], ["Si", 0.1667, 0.6667, 0.1774], ["Si", 0.3333, 0.0, 0.1774], ["Si", 0.1667, 0.1667, 0.1774], ["Si", 0.3333, 0.5, 0.1774], ["Si", 0.5, 0.8333, 0.1774], ["Si", 0.5, 0.3333, 0.1774], ["Si", 0.6667, 0.6667, 0.1774], ["Si", 0.8333, 0.0, 0.1774], ["Si", 0.6667, 0.1667, 0.1774], ["Si", 0.8333, 0.5, 0.1774], ["Si", 0.0, 0.8333, 0.1774], ["Si", 0.0, 0.3333, 0.1774], ["C", 1.0, 0.5, 0.192], ["C", 0.1667, 0.8333, 0.192], ["C", 0.0, 0.0, 0.192], ["C", 0.1667, 0.3333, 0.192], ["C", 0.3333, 0.6667, 0.192], ["C", 0.3333, 0.1667, 0.192], ["C", 0.5, 0.5, 0.192], ["C", 0.6667, 0.8333, 0.192], ["C", 0.5, 1.0, 0.192], ["C", 0.6667, 0.3333, 0.192], ["C", 0.8333, 0.6667, 0.192], ["C", 0.8333, 0.1667, 0.192], ["Si", 1.0, 0.5, 0.2365], ["Si", 0.1667, 0.8333, 0.2365], ["Si", 0.0, 0.0, 0.2365], ["Si", 0.1667, 0.3333, 0.2365], ["Si", 0.3333, 0.6667, 0.2365], ["Si", 0.3333, 0.1667, 0.2365], ["Si", 0.5, 0.5, 0.2365], ["Si", 0.6667, 0.8333, 0.2365], ["Si", 0.5, 1.0, 0.2365], ["Si", 0.6667, 0.3333, 0.2365], ["Si", 0.8333, 0.6667, 0.2365], ["Si", 0.8333, 0.1667, 0.2365], ["C", 0.1667, 0.6667, 0.2513], ["C", 0.3333, 0.0, 0.2513], ["C", 0.1667, 0.1667, 0.2513], ["C", 0.3333, 0.5, 0.2513], ["C", 0.5, 0.8333, 0.2513], ["C", 0.5, 0.3333, 0.2513], ["C", 0.6667, 0.6667, 0.2513], ["C", 0.8333, 0.0, 0.2513], ["C", 0.6667, 0.1667, 0.2513], ["C", 0.8333, 0.5, 0.2513], ["C", 0.0, 0.8333, 0.2513], ["C", 0.0, 0.3333, 0.2513], ["H", 0.1667, 0.6667, 0.2765], ["H", 0.3333, 0.0, 0.2765], ["H", 0.1667, 0.1667, 0.2765], ["H", 0.3333, 0.5, 0.2765], ["H", 0.5, 0.8333, 0.2765], ["H", 0.5, 0.3333, 0.2765], ["H", 0.6667, 0.6667, 0.2765], ["H", 0.8333, 0.0, 0.2765], ["H", 0.6667, 0.1667, 0.2765], ["H", 0.8333, 0.5, 0.2765], ["H", 0.0, 0.8333, 0.2765], ["H", 0.0, 0.3333, 0.2765], ["O", 0.3532, 0.5666, 0.7443], ["Ti", 0.2916, 0.4935, 0.9383], ["O", 0.3346, 0.6464, 0.6851], ["O", 0.2668, 0.8364, 0.8917], ["O", 0.6741, 0.8536, 0.9614], ["O", 0.5001, 0.321, 0.7389], ["O", 0.6751, 0.339, 0.6837], ["O", 0.6616, 0.511, 0.9112], ["O", 0.3366, 0.6551, 0.962], ["O", 0.1091, 0.6912, 0.7448], ["O", 0.8342, 0.3655, 0.9038], ["O", 0.8458, 0.1527, 0.9627], ["Ti", 0.1316, 0.65, 0.8915], ["O", 0.4292, 0.0681, 0.8426], ["O", 0.7177, 0.0752, 0.797], ["O", 0.1608, 0.3495, 0.9623], ["O", 0.714, 0.1106, 0.8522], ["O", 0.9879, 0.3319, 0.8531], ["Ti", 0.5473, 0.3353, 0.7809], ["Ti", 0.0095, 0.7012, 0.7077], ["O", 0.6549, 0.7263, 0.7323], ["Tm", 0.3473, 0.0066, 0.9286], ["O", 0.2984, 0.5419, 0.815], ["Ti", 0.283, 0.418, 0.7814], ["Tm", 0.1589, 0.0862, 0.7183], ["O", 0.6592, 0.814, 0.8643], ["Ti", 0.9091, 0.5774, 0.7724], ["O", 0.1387, 0.0044, 0.9119], ["O", 0.9651, 0.7458, 0.792], ["Ti", 0.0806, 0.4589, 0.8248], ["Ti", 0.8296, 0.8817, 0.7135], ["O", 0.0227, 0.3804, 0.7299], ["Ti", 0.4865, 0.729, 0.7178], ["O", 0.1656, 0.3278, 0.6799], ["O", 0.6001, 0.7808, 0.8068], ["O", 0.738, 0.2264, 0.7363], ["O", 0.3951, 0.3509, 0.7993], ["O", 0.9991, 0.5219, 0.6805], ["O", 0.8313, 0.6724, 0.6817], ["O", 0.9028, 0.971, 0.8224], ["O", 0.6258, 0.328, 0.8254], ["O", 0.451, 0.8577, 0.7379], ["O", 0.1188, 0.6284, 0.8487], ["Ti", 0.2022, 0.4304, 0.7156], ["O", 0.4852, 0.9967, 0.961], ["O", 0.9758, 0.9797, 0.9617], ["Ti", 0.959, 0.8316, 0.8282], ["O", 0.9, 0.0367, 0.7375], ["Ti", 0.1586, 0.1802, 0.8986], ["Tm", 0.4469, 0.3089, 0.8566], ["O", 0.5025, 0.5129, 0.6833], ["O", 0.1507, 0.8251, 0.6809], ["O", 0.8433, 0.2044, 0.6801], ["O", 0.8587, 0.5243, 0.7278], ["O", 0.6616, 0.3629, 0.9603], ["O", 0.1313, 0.9011, 0.8442], ["O", 0.4147, 0.7962, 0.8488], ["O", 0.2845, 0.0014, 0.7412], ["Ti", 0.293, 0.8723, 0.8429], ["O", 0.4644, 0.2197, 0.9027], ["O", 0.9746, 0.1574, 0.9028], ["O", 0.529, 0.1534, 0.7798], ["O", 0.3592, 0.1859, 0.9606], ["O", 0.2029, 0.5386, 0.9068], ["O", 0.095, 0.3203, 0.7927], ["Ti", 0.8361, 0.4929, 0.9329], ["O", 0.9715, 0.8361, 0.727], ["O", 0.8315, 0.8324, 0.9121], ["O", 0.6646, 0.8466, 0.6832], ["Ti", 0.4801, 0.6781, 0.8381], ["O", 0.9799, 0.6663, 0.9114], ["Tm", 0.6511, 0.5205, 0.7176], ["Ti", 0.2844, 0.8457, 0.7581], ["O", 0.472, 0.4924, 0.9612], ["O", 0.3244, 0.155, 0.6837], ["Ti", 0.6015, 0.1489, 0.8204], ["Ti", 0.4993, 0.3563, 0.9326], ["Tm", 0.5073, 0.1308, 0.7204], ["O", 0.5177, 0.5405, 0.8607], ["O", 0.8523, 0.6726, 0.9615], ["Ti", 0.7281, 0.951, 0.828], ["O", 0.7059, 0.0498, 0.9098], ["O", 0.5012, 0.0094, 0.6817], ["O", 0.9644, 0.4885, 0.9614], ["O", 0.1586, 0.8557, 0.9603], ["Ti", 0.987, 0.8419, 0.9338], ["Ti", 0.7019, 0.6776, 0.8823], ["Ti", 0.852, 0.3459, 0.706], ["O", 0.2867, 0.841, 0.7992], ["Ti", 0.8041, 0.0003, 0.9357], ["O", 0.9436, 0.4525, 0.7945], ["Ti", 0.8377, 0.2087, 0.8861], ["Tm", 0.8915, 0.1995, 0.7655], ["O", 0.7112, 0.5133, 0.7737], ["O", 0.2181, 0.2045, 0.8605], ["O", 0.9858, 0.9991, 0.6813], ["O", 0.3289, 0.3594, 0.9132], ["O", 0.215, 0.2953, 0.7404], ["O", 0.8287, 0.6877, 0.8544]]}, "structure_after_r2scan": {"lattice_angstrom": [[9.228, 5.328, 0.0], [-9.228, 5.328, 0.0], [0.0, 0.0, 42.583]], "sites_fractional": [["Si", 0.0026, 0.5039, 0.642], ["Si", 0.1679, 0.834, 0.6424], ["Si", 0.998, 0.9982, 0.643], ["Si", 0.1679, 0.3315, 0.6415], ["Si", 0.336, 0.6645, 0.6445], ["Si", 0.3335, 0.1632, 0.6455], ["Si", 0.5, 0.5012, 0.6454], ["Si", 0.6658, 0.8349, 0.6442], ["Si", 0.5009, 0.9999, 0.6441], ["Si", 0.6676, 0.3319, 0.6445], ["Si", 0.8328, 0.6666, 0.643], ["Si", 0.8352, 0.171, 0.6422], ["C", 0.171, 0.6682, 0.629], ["C", 0.3341, 0.9998, 0.6289], ["C", 0.1671, 0.1637, 0.6291], ["C", 0.3347, 0.4993, 0.6289], ["C", 0.4998, 0.8322, 0.6294], ["C", 0.5003, 0.3332, 0.6309], ["C", 0.6665, 0.6678, 0.6295], ["C", 0.8326, 0.0011, 0.6293], ["C", 0.6669, 0.1673, 0.6285], ["C", 0.8326, 0.4995, 0.6288], ["C", 0.9997, 0.8325, 0.6284], ["C", 0.003, 0.3364, 0.628], ["Si", 0.1681, 0.667, 0.5844], ["Si", 0.3334, 0.0001, 0.5847], ["Si", 0.167, 0.1656, 0.5846], ["Si", 0.3341, 0.5002, 0.5845], ["Si", 0.4997, 0.8328, 0.5848], ["Si", 0.4999, 0.3331, 0.5854], ["Si", 0.6663, 0.6667, 0.5848], ["Si", 0.8327, 0.9999, 0.5846], ["Si", 0.6664, 0.1669, 0.5845], ["Si", 0.8326, 0.4995, 0.5844], ["Si", 0.9998, 0.8331, 0.5843], ["Si", 0.0005, 0.334, 0.584], ["C", 0.1667, 0.5, 0.5698], ["C", 0.3333, 0.8333, 0.5698], ["C", 0.1667, 1.0, 0.5698], ["C", 0.3333, 0.3333, 0.5698], ["C", 0.5, 0.6667, 0.5698], ["C", 0.5, 0.1667, 0.5698], ["C", 0.6667, 0.5, 0.5698], ["C", 0.8333, 0.8333, 0.5698], ["C", 0.6667, 1.0, 0.5698], ["C", 0.8333, 0.3333, 0.5698], ["C", 0.0, 0.6667, 0.5698], ["C", 0.0, 0.1667, 0.5698], ["Si", 0.1667, 0.5, 0.5253], ["Si", 0.3333, 0.8333, 0.5253], ["Si", 0.1667, 1.0, 0.5253], ["Si", 0.3333, 0.3333, 0.5253], ["Si", 0.5, 0.6667, 0.5253], ["Si", 0.5, 0.1667, 0.5253], ["Si", 0.6667, 0.5, 0.5253], ["Si", 0.8333, 0.8333, 0.5253], ["Si", 0.6667, 1.0, 0.5253], ["Si", 0.8333, 0.3333, 0.5253], ["Si", 0.0, 0.6667, 0.5253], ["Si", 0.0, 0.1667, 0.5253], ["C", 0.1667, 0.6667, 0.5105], ["C", 0.3333, 0.0, 0.5105], ["C", 0.1667, 0.1667, 0.5105], ["C", 0.3333, 0.5, 0.5105], ["C", 0.5, 0.8333, 0.5105], ["C", 0.5, 0.3333, 0.5105], ["C", 0.6667, 0.6667, 0.5105], ["C", 0.8333, 0.0, 0.5105], ["C", 0.6667, 0.1667, 0.5105], ["C", 0.8333, 0.5, 0.5105], ["C", 0.0, 0.8333, 0.5105], ["C", 0.0, 0.3333, 0.5105], ["Si", 0.1667, 0.6667, 0.4662], ["Si", 0.3333, 0.0, 0.4662], ["Si", 0.1667, 0.1667, 0.4662], ["Si", 0.3333, 0.5, 0.4662], ["Si", 0.5, 0.8333, 0.4662], ["Si", 0.5, 0.3333, 0.4662], ["Si", 0.6667, 0.6667, 0.4662], ["Si", 0.8333, 0.0, 0.4662], ["Si", 0.6667, 0.1667, 0.4662], ["Si", 0.8333, 0.5, 0.4662], ["Si", 0.0, 0.8333, 0.4662], ["Si", 0.0, 0.3333, 0.4662], ["C", 1.0, 0.5, 0.4515], ["C", 0.1667, 0.8333, 0.4515], ["C", 0.0, 0.0, 0.4515], ["C", 0.1667, 0.3333, 0.4515], ["C", 0.3333, 0.6667, 0.4515], ["C", 0.3333, 0.1667, 0.4515], ["C", 0.5, 0.5, 0.4515], ["C", 0.6667, 0.8333, 0.4515], ["C", 0.5, 1.0, 0.4515], ["C", 0.6667, 0.3333, 0.4515], ["C", 0.8333, 0.6667, 0.4515], ["C", 0.8333, 0.1667, 0.4515], ["Si", 1.0, 0.5, 0.407], ["Si", 0.1667, 0.8333, 0.407], ["Si", 0.0, 0.0, 0.407], ["Si", 0.1667, 0.3333, 0.407], ["Si", 0.3333, 0.6667, 0.407], ["Si", 0.3333, 0.1667, 0.407], ["Si", 0.5, 0.5, 0.407], ["Si", 0.6667, 0.8333, 0.407], ["Si", 0.5, 1.0, 0.407], ["Si", 0.6667, 0.3333, 0.407], ["Si", 0.8333, 0.6667, 0.407], ["Si", 0.8333, 0.1667, 0.407], ["C", 0.1667, 0.6667, 0.3922], ["C", 0.3333, 0.0, 0.3922], ["C", 0.1667, 0.1667, 0.3922], ["C", 0.3333, 0.5, 0.3922], ["C", 0.5, 0.8333, 0.3922], ["C", 0.5, 0.3333, 0.3922], ["C", 0.6667, 0.6667, 0.3922], ["C", 0.8333, 0.0, 0.3922], ["C", 0.6667, 0.1667, 0.3922], ["C", 0.8333, 0.5, 0.3922], ["C", 0.0, 0.8333, 0.3922], ["C", 0.0, 0.3333, 0.3922], ["H", 0.1667, 0.6667, 0.3671], ["H", 0.3333, 0.0, 0.3671], ["H", 0.1667, 0.1667, 0.3671], ["H", 0.3333, 0.5, 0.3671], ["H", 0.5, 0.8333, 0.3671], ["H", 0.5, 0.3333, 0.3671], ["H", 0.6667, 0.6667, 0.3671], ["H", 0.8333, 0.0, 0.3671], ["H", 0.6667, 0.1667, 0.3671], ["H", 0.8333, 0.5, 0.3671], ["H", 0.0, 0.8333, 0.3671], ["H", 0.0, 0.3333, 0.3671], ["Si", 0.9945, 0.497, 1.0], ["Si", 0.1661, 0.8359, 0.9993], ["Si", 0.9955, 0.9957, 0.0005], ["Si", 0.1639, 0.3336, 0.0012], ["Si", 0.3339, 0.6658, 0.0003], ["Si", 0.3371, 0.168, 0.9993], ["Si", 0.4958, 0.4991, 0.0002], ["Si", 0.6659, 0.8345, 0.0], ["Si", 0.4984, 0.9982, 0.9987], ["Si", 0.6657, 0.3357, 0.9999], ["Si", 0.8352, 0.6664, 0.0002], ["Si", 0.8343, 0.1636, 0.0004], ["C", 0.1649, 0.6665, 0.013], ["C", 0.3329, 0.0004, 0.0145], ["C", 0.166, 0.1653, 0.0131], ["C", 0.3315, 0.499, 0.0157], ["C", 0.4992, 0.8329, 0.0146], ["C", 0.4997, 0.3346, 0.0148], ["C", 0.6659, 0.6659, 0.0133], ["C", 0.8323, 0.9981, 0.016], ["C", 0.6667, 0.1675, 0.0132], ["C", 0.8313, 0.4994, 0.0153], ["C", 0.9997, 0.8327, 0.0152], ["C", 0.998, 0.3329, 0.015], ["Si", 0.1663, 0.6668, 0.0584], ["Si", 0.3331, 1.0, 0.0587], ["Si", 0.1666, 0.166, 0.0586], ["Si", 0.3332, 0.4999, 0.0595], ["Si", 0.4999, 0.8333, 0.0588], ["Si", 0.5, 0.3334, 0.0591], ["Si", 0.6665, 0.6664, 0.0586], ["Si", 0.833, 0.9994, 0.0595], ["Si", 0.6666, 0.1668, 0.0584], ["Si", 0.8328, 0.4997, 0.0593], ["Si", 1.0, 0.8332, 0.0592], ["Si", 0.9994, 0.3333, 0.0592], ["C", 0.1667, 0.5, 0.0738], ["C", 0.3333, 0.8333, 0.0738], ["C", 0.1667, 1.0, 0.0738], ["C", 0.3333, 0.3333, 0.0738], ["C", 0.5, 0.6667, 0.0738], ["C", 0.5, 0.1667, 0.0738], ["C", 0.6667, 0.5, 0.0738], ["C", 0.8333, 0.8333, 0.0738], ["C", 0.6667, 1.0, 0.0738], ["C", 0.8333, 0.3333, 0.0738], ["C", 0.0, 0.6667, 0.0738], ["C", 0.0, 0.1667, 0.0738], ["Si", 0.1667, 0.5, 0.1183], ["Si", 0.3333, 0.8333, 0.1183], ["Si", 0.1667, 1.0, 0.1183], ["Si", 0.3333, 0.3333, 0.1183], ["Si", 0.5, 0.6667, 0.1183], ["Si", 0.5, 0.1667, 0.1183], ["Si", 0.6667, 0.5, 0.1183], ["Si", 0.8333, 0.8333, 0.1183], ["Si", 0.6667, 1.0, 0.1183], ["Si", 0.8333, 0.3333, 0.1183], ["Si", 0.0, 0.6667, 0.1183], ["Si", 0.0, 0.1667, 0.1183], ["C", 0.1667, 0.6667, 0.1331], ["C", 0.3333, 0.0, 0.1331], ["C", 0.1667, 0.1667, 0.1331], ["C", 0.3333, 0.5, 0.1331], ["C", 0.5, 0.8333, 0.1331], ["C", 0.5, 0.3333, 0.1331], ["C", 0.6667, 0.6667, 0.1331], ["C", 0.8333, 0.0, 0.1331], ["C", 0.6667, 0.1667, 0.1331], ["C", 0.8333, 0.5, 0.1331], ["C", 0.0, 0.8333, 0.1331], ["C", 0.0, 0.3333, 0.1331], ["Si", 0.1667, 0.6667, 0.1774], ["Si", 0.3333, 0.0, 0.1774], ["Si", 0.1667, 0.1667, 0.1774], ["Si", 0.3333, 0.5, 0.1774], ["Si", 0.5, 0.8333, 0.1774], ["Si", 0.5, 0.3333, 0.1774], ["Si", 0.6667, 0.6667, 0.1774], ["Si", 0.8333, 0.0, 0.1774], ["Si", 0.6667, 0.1667, 0.1774], ["Si", 0.8333, 0.5, 0.1774], ["Si", 0.0, 0.8333, 0.1774], ["Si", 0.0, 0.3333, 0.1774], ["C", 1.0, 0.5, 0.192], ["C", 0.1667, 0.8333, 0.192], ["C", 0.0, 0.0, 0.192], ["C", 0.1667, 0.3333, 0.192], ["C", 0.3333, 0.6667, 0.192], ["C", 0.3333, 0.1667, 0.192], ["C", 0.5, 0.5, 0.192], ["C", 0.6667, 0.8333, 0.192], ["C", 0.5, 1.0, 0.192], ["C", 0.6667, 0.3333, 0.192], ["C", 0.8333, 0.6667, 0.192], ["C", 0.8333, 0.1667, 0.192], ["Si", 1.0, 0.5, 0.2365], ["Si", 0.1667, 0.8333, 0.2365], ["Si", 0.0, 0.0, 0.2365], ["Si", 0.1667, 0.3333, 0.2365], ["Si", 0.3333, 0.6667, 0.2365], ["Si", 0.3333, 0.1667, 0.2365], ["Si", 0.5, 0.5, 0.2365], ["Si", 0.6667, 0.8333, 0.2365], ["Si", 0.5, 1.0, 0.2365], ["Si", 0.6667, 0.3333, 0.2365], ["Si", 0.8333, 0.6667, 0.2365], ["Si", 0.8333, 0.1667, 0.2365], ["C", 0.1667, 0.6667, 0.2513], ["C", 0.3333, 0.0, 0.2513], ["C", 0.1667, 0.1667, 0.2513], ["C", 0.3333, 0.5, 0.2513], ["C", 0.5, 0.8333, 0.2513], ["C", 0.5, 0.3333, 0.2513], ["C", 0.6667, 0.6667, 0.2513], ["C", 0.8333, 0.0, 0.2513], ["C", 0.6667, 0.1667, 0.2513], ["C", 0.8333, 0.5, 0.2513], ["C", 0.0, 0.8333, 0.2513], ["C", 0.0, 0.3333, 0.2513], ["H", 0.1667, 0.6667, 0.2765], ["H", 0.3333, 0.0, 0.2765], ["H", 0.1667, 0.1667, 0.2765], ["H", 0.3333, 0.5, 0.2765], ["H", 0.5, 0.8333, 0.2765], ["H", 0.5, 0.3333, 0.2765], ["H", 0.6667, 0.6667, 0.2765], ["H", 0.8333, 0.0, 0.2765], ["H", 0.6667, 0.1667, 0.2765], ["H", 0.8333, 0.5, 0.2765], ["H", 0.0, 0.8333, 0.2765], ["H", 0.0, 0.3333, 0.2765], ["O", 0.3555, 0.536, 0.744], ["Ti", 0.2953, 0.4882, 0.9388], ["O", 0.3474, 0.6553, 0.6836], ["O", 0.2733, 0.8243, 0.8918], ["O", 0.6755, 0.8485, 0.9617], ["O", 0.5018, 0.309, 0.7402], ["O", 0.6777, 0.3338, 0.6842], ["O", 0.6679, 0.5028, 0.9112], ["O", 0.3373, 0.6495, 0.9621], ["O", 0.1162, 0.6762, 0.7439], ["O", 0.8392, 0.3552, 0.9045], ["O", 0.8475, 0.1476, 0.9627], ["Ti", 0.1352, 0.64, 0.8912], ["O", 0.4392, 0.05, 0.8429], ["O", 0.7279, 0.0625, 0.7968], ["O", 0.1633, 0.3451, 0.9624], ["O", 0.7282, 0.1004, 0.8517], ["O", 0.0009, 0.3267, 0.8542], ["Ti", 0.5548, 0.3206, 0.7818], ["Ti", 0.0153, 0.6898, 0.7075], ["O", 0.6602, 0.7074, 0.7317], ["Tm", 0.3501, 0.9978, 0.9282], ["O", 0.3097, 0.5288, 0.8148], ["Ti", 0.2907, 0.4003, 0.783], ["Tm", 0.1606, 0.0569, 0.7177], ["O", 0.6716, 0.8045, 0.8633], ["Ti", 0.9166, 0.5619, 0.7724], ["O", 0.1427, 0.9963, 0.9123], ["O", 0.9772, 0.7305, 0.7923], ["Ti", 0.0906, 0.4478, 0.825], ["Ti", 0.8306, 0.8638, 0.713], ["O", 0.0258, 0.3688, 0.7305], ["Ti", 0.4923, 0.7082, 0.7148], ["O", 0.1697, 0.3239, 0.6799], ["O", 0.6125, 0.7699, 0.806], ["O", 0.7455, 0.2186, 0.7368], ["O", 0.4021, 0.3331, 0.8015], ["O", 0.0007, 0.5172, 0.6806], ["O", 0.8338, 0.6664, 0.6822], ["O", 0.9166, 0.9588, 0.8209], ["O", 0.634, 0.3124, 0.8265], ["O", 0.4569, 0.8314, 0.7376], ["O", 0.1302, 0.621, 0.848], ["Ti", 0.2014, 0.3979, 0.7184], ["O", 0.4886, 0.9927, 0.9612], ["O", 0.9762, 0.9739, 0.9617], ["Ti", 0.9701, 0.8182, 0.828], ["O", 0.8928, 0.0145, 0.7377], ["Ti", 0.1658, 0.1726, 0.8988], ["Tm", 0.4549, 0.2979, 0.8568], ["O", 0.5039, 0.5123, 0.6839], ["O", 0.1529, 0.8243, 0.6812], ["O", 0.846, 0.1984, 0.6801], ["O", 0.8622, 0.5139, 0.7282], ["O", 0.664, 0.3588, 0.9607], ["O", 0.1431, 0.889, 0.8436], ["O", 0.423, 0.7786, 0.85], ["O", 0.2967, 0.9831, 0.7407], ["Ti", 0.3015, 0.8538, 0.8418], ["O", 0.4669, 0.2111, 0.903], ["O", 0.9812, 0.1486, 0.9033], ["O", 0.5381, 0.1407, 0.7801], ["O", 0.3628, 0.1806, 0.9606], ["O", 0.2039, 0.528, 0.9069], ["O", 0.1028, 0.3065, 0.7941], ["Ti", 0.8393, 0.484, 0.933], ["O", 0.977, 0.823, 0.728], ["O", 0.8355, 0.8221, 0.9118], ["O", 0.6648, 0.836, 0.6835], ["Ti", 0.494, 0.6676, 0.8376], ["O", 0.9854, 0.6587, 0.9117], ["Tm", 0.6535, 0.5048, 0.7169], ["Ti", 0.295, 0.8257, 0.7569], ["O", 0.4738, 0.4869, 0.9612], ["O", 0.3293, 0.1503, 0.6839], ["Ti", 0.6111, 0.1346, 0.8209], ["Ti", 0.5011, 0.3485, 0.9333], ["Tm", 0.5157, 0.1235, 0.7204], ["O", 0.5299, 0.5313, 0.8602], ["O", 0.8563, 0.6679, 0.9617], ["Ti", 0.7421, 0.9388, 0.8271], ["O", 0.7125, 0.0421, 0.9095], ["O", 0.5051, 0.0041, 0.6815], ["O", 0.9663, 0.4822, 0.9618], ["O", 0.1615, 0.8514, 0.9606], ["Ti", 0.9907, 0.8322, 0.9343], ["Ti", 0.7146, 0.6684, 0.8823], ["Ti", 0.858, 0.3384, 0.7062], ["O", 0.2999, 0.8243, 0.7985], ["Ti", 0.8087, 0.9939, 0.9369], ["O", 0.9524, 0.4381, 0.7947], ["Ti", 0.8453, 0.1991, 0.8865], ["Tm", 0.9014, 0.1862, 0.7651], ["O", 0.7191, 0.4967, 0.7752], ["O", 0.2252, 0.193, 0.8607], ["O", 0.9876, 0.9886, 0.6815], ["O", 0.3331, 0.3526, 0.9134], ["O", 0.2007, 0.2573, 0.7424], ["O", 0.843, 0.6758, 0.8549]]}, "definitions": "The barrier for holes is the channel's valence edge less the insulator's, and that for electrons is the insulator's conduction edge less the channel's. By our own rule, the glass's valence edge passes over one filled level for every 20 anions, which in oxides usually puts it 0.2 to 0.7 eV under the highest, and with nitrogen can put it further. Its conduction edge passes over up to as many empty levels that are spread over fewer than ten atoms.", "run_times": ["r²SCAN and HSE06 on the channel's crystal in our DFT code (8 atoms): 8 s on 16 vCPUs (Intel Xeon).", "melt, quench and vibrations of the glass with PET-MAD, 6 runs (116 atoms): 1,499 to 2,337 s each on 4 vCPUs (AMD EPYC, Intel Xeon).", "r²SCAN relaxation of the glass in our DFT code, 6 runs (116 atoms): 326 to 1,073 s each on 16 vCPUs (AMD EPYC, Intel Xeon).", "levels of the glass in our DFT code, once with HSE06 and twice with dielectric-dependent PBE0, 6 runs (116 atoms): 380 to 905 s each on 16 vCPUs (AMD EPYC, Intel Xeon).", "melt and quench of the insulator on the channel with PET-MAD, 10 runs (267 atoms): 1,187 to 3,326 s each on 16 vCPUs (AMD EPYC, Intel Xeon).", "r²SCAN relaxation of the stack in our DFT code, 10 runs (363 atoms): 190 to 526 s each on 16 vCPUs (AMD EPYC, Intel Xeon)."]}